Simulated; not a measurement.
{"formula": "C18H20N4O4", "space_group": "P1", "property": "refractive index and optical absorption", "method": {"name": "r²SCAN+rVV10 by independent particles, moved to HSE06's gap, without excitons, local fields, phonons or spin–orbit coupling", "program": "dft", "known_error": "In our tests on three crystals of molecules or rare-gas atoms the refractive index was 6 to 9% too high, partly because their relaxed cells are denser than the measured ones."}, "notes": ["Local fields, which are strong in a molecule or a molecular ion, would lower the index most along its bonds, and can halve the birefringence, though they hardly changed a carbonate's.", "The onsets rest on HSE06's gap, which is too narrow in such crystals, and leave out excitons, which lower a real edge and so take back much of that error, or reverse it. In our two tests, that gap lay 0.3 and 0.4 eV above the measured edge of absorption.", "Coordinates of k are in the reciprocal axes of the conventional cell.", "The remaining notes are on the crystal's structure and ground state.", "In a crystal of molecules, the gap in r²SCAN+rVV10 was typically 35 to 45% narrower than by G₀W₀ in our tests."], "structure": {"cell": {"a": 5.161, "b": 7.648, "c": 10.388, "alpha": 81.66, "beta": 81.84, "gamma": 89.24}, "sites": [["C", "1a", 0, 0, 0], ["C", "1a", 0.0248, 0.9344, 0.2693], ["C", "1a", 0.2009, 0.0764, 0.0506], ["C", "1a", 0.2124, 0.0448, 0.1835], ["C", "1a", 0.2349, 0.9502, 0.4686], ["C", "1a", 0.2306, 0.8266, 0.5981], ["C", "1a", 0.3129, 0.5662, 0.0753], ["C", "1a", 0.3722, 0.4313, 0.2994], ["C", "1a", 0.3934, 0.6037, 0.941], ["C", "1a", 0.4684, 0.4633, 0.1559], ["C", "1a", 0.4864, 0.3775, 0.5225], ["C", "1a", 0.4904, 0.5648, 0.557], ["C", "1a", 0.6283, 0.5363, 0.8858], ["C", "1a", 0.6745, 0.2584, 0.5926], ["C", "1a", 0.7032, 0.3946, 0.1003], ["C", "1a", 0.7809, 0.4303, 0.9654], ["C", "1a", 0.8123, 0.8901, 0.0826], ["C", "1a", 0.8248, 0.8577, 0.2148], ["H", "1a", 0.0451, 0.8398, 0.6607], ["H", "1a", 0.095, 0.5792, 0.5648], ["H", "1a", 0.1308, 0.6174, 0.1198], ["H", "1a", 0.2087, 0.0859, 0.4898], ["H", "1a", 0.2731, 0.6861, 0.8795], ["H", "1a", 0.2877, 0.325, 0.5478], ["H", "1a", 0.3456, 0.1602, -0.0149], ["H", "1a", 0.368, 0.1043, 0.2222], ["H", "1a", 0.3892, 0.8625, 0.6485], ["H", "1a", 0.4253, 0.9436, 0.4078], ["H", "1a", 0.6192, 0.2464, 0.6986], ["H", "1a", 0.6935, 0.5675, 0.7812], ["H", "1a", 0.6605, 0.831, 0.0409], ["H", "1a", 0.6712, 0.1262, 0.565], ["H", "1a", 0.6831, 0.7696, 0.279], ["H", "1a", 0.7495, 0.4086, 0.3446], ["H", "1a", 0.8253, 0.3121, 0.1608], ["H", "1a", 0.8734, 0.3104, 0.5666], ["H", "1a", 0.89, 0.8149, 0.453], ["H", "1a", 0.9629, 0.3772, 0.922], ["O", "1a", 0.1368, 0.4403, 0.3426], ["O", "1a", 0.1449, 0.1335, 0.7894], ["O", "1a", 0.7009, 0.6397, 0.5603], ["O", "1a", 0.8008, 0.9632, 0.8221], ["N", "1a", 0.0291, 0.8997, 0.3998], ["N", "1a", 0.2587, 0.6425, 0.5784], ["N", "1a", 0.5557, 0.3923, 0.3801], ["N", "1a", 0.9812, 0.0343, 0.8629]], "relaxed_in": "r²SCAN+rVV10", "starting_structure": "a measured one from the Crystallography Open Database"}, "values": {"refractive_index_at_long_wavelengths": 1.83, "electronic_permittivity": 3.37, "refractive_index_at_589_nm": 1.94, "refractive_index_at_589_nm_by_polarisation": {"at 9° from b": 1.65, "nearly perpendicular to the bc plane": 1.84, "at 11° from c": 2.32}, "birefringence_at_long_wavelengths": 0.445, "birefringence_at_589_nm": 0.676, "abbe_number": 6.8, "onset_of_direct_absorption_at_1_per_μm_eV": 3.1, "onset_above_band_gap_eV": 0.16, "onset_of_direct_absorption_at_10_per_μm_eV": 3.1, "direct_absorption_at_589_nm_per_μm": 0, "efficiency_of_an_ideal_solar_cell_0.5_μm_thick_by_direct_absorption_percent": 1.1}, "ground_state": {"method": "r²SCAN+rVV10", "program": "dft", "energy_above_hull_meV_per_atom": 228, "magnetic_order": "none"}, "notes_on_the_results": {"notes": ["Every transition is moved up by 0.71 eV, which makes the least direct gap 3.10 eV, as in HSE06. The band gap in HSE06 is 2.94 eV, and without phonons nothing is absorbed between the two.", "The transition across r²SCAN+rVV10's least direct gap, at the zone-boundary point k = (0.5, −0.5, 0), is allowed: its Kane energy 2|p|²/m is 1.12 eV, as a mean over polarisations.", "Some polarisation reaches 1 per μm at 3.10 eV, but from 3.28 to 3.95 eV none does, and only at 4.01 eV do they all. The first polarisation lies at 9° from c and the last at 40° from c, 48° apart. In between, the strongest absorption falls back to 0.00 per μm, at 3.37 eV.", "Up to 10 eV, the mean ε₂, smoothed by 0.1 eV, has 5 peaks, of which the lowest in energy and the most prominent are 7.4 at 3.1 eV, 3.0 at 5.2 eV, 3.5 at 6.1 eV and 1.6 at 7.4 eV.", "The mean indices, the absorption, its onsets and the efficiency are from n and k averaged over the three principal polarisations, whose permittivities are the eigenvalues of the complex tensor. The electronic permittivity is the mean of those eigenvalues in the static limit, and so needn't be the mean index squared.", "Sunlight (AM1.5G) offers 2.2 mA/cm² above the band gap of 2.94 eV, of which a film 500 nm thick on a mirror, with no reflection at its front, absorbs 0.5 by direct transitions. With only the radiative loss of a perfect absorber with that gap, a film's efficiency would be 1.1%.", "At photon energies where a polarisation has a negative ε₁ and an ε₂ under 0.05, it reflects light and hardly absorbs it, so its k counts as zero in the absorption, the onsets and the efficiency. That holds for a uniform film, and for these smeared lines, which have no far tails. Lines with tails could absorb much of that light, and so could a film of very fine grains, unless all three ε₁ are negative. Counting that k would raise the efficiency from 1.1 to 2.6%.", "The remaining notes are on the crystal's structure and ground state.", "Its volume ends 6% smaller than in the measured structure from which it began. The calculation leaves out thermal and zero-point expansion."]}, "run_times": {"this_property": ["HSE06 single point with band energies (46 atoms, 30 k-points, bands at 6 k-points): 36 s on 32 vCPUs (Intel Xeon).", "r²SCAN+rVV10 single point with independent-particle optics (46 atoms, 48 k-points, 24-point k-mesh for the optics, 172 bands, k·p interpolation between the k-points): 59 s on 16 vCPUs (Intel Xeon).", "r²SCAN+rVV10 single point with independent-particle optics (46 atoms, 48 k-points, 1 k-point for the optics, 59 empty bands): 29 s on 16 vCPUs (AMD EPYC).", "Together these used 43 vCPU-minutes."]}}